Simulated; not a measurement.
{"formula": "RuIrTe6", "space_group": "P-1", "property": "plasma frequency and Fermi velocity", "method": {"name": "r²SCAN+rVV10", "program": "The DFT code and BoltzTraP2 26.3.1", "known_error": "In our tests on 28 metals, its plasma frequencies missed the measured ones by 13% in the median and were mostly too high, most of all in the magnets Fe and FeSn, at 1.7 and 2.6 times the measured."}, "notes": ["BoltzTraP2 interpolated the bands from 1376 irreducible k-points. The sums over the Fermi surface are at 300 K, without spin–orbit coupling. The plasma frequency is Drude's, unscreened. All electrons are taken to have one mean free path λ, which isn't calculated. Correlations that make electrons heavier are left out."], "structure": {"cell": {"a": 6.457, "b": 6.541, "c": 6.583, "alpha": 119.6, "beta": 118.58, "gamma": 90.79}, "sites": [["Ru", "1a", 0, 0, 0], ["Ir", "1e", 0.5, 0.5, 0], ["Te", "2i", 0.2167, 0.7229, 0.1602], ["Te", "2i", 0.2671, 0.4259, 0.4975], ["Te", "2i", 0.2743, 0.0492, 0.8252]], "relaxed_in": "r²SCAN+rVV10", "starting_structure": "a calculated one from the Alexandria database"}, "values": {"plasma_frequency_eV": 2.69, "rms_fermi_velocity_1e5_m_per_s": 3.96, "resistivity_times_mean_free_path_1e-16_ohm_m2": 28.5, "lowest_plasma_frequency_eV": 2.3, "highest_plasma_frequency_eV": 3.0, "resistivity_times_mean_free_path_along_best_axis_1e-16_ohm_m2": 23.5, "resistivity_times_mean_free_path_along_worst_axis_1e-16_ohm_m2": 37.3}, "ground_state": {"method": "r²SCAN+rVV10", "program": "dft", "energy_above_hull_meV_per_atom": 91, "magnetic_order": "none"}, "notes_on_the_results": {"notes": ["The plasma frequency is 3.00 eV at 27° from [101], 2.74 at 8° from [1−1−1] and 2.30 at 18° from [01−1], with a root mean square of 2.69. On their own k-mesh, these sums have 0.44 states per eV and atom at the Fermi level.", "The resistivity times λ is 23.5 × 10⁻¹⁶ Ω m² at 23° from the normal to the bc plane, 27.8 at 10° from [1−1−1] and 37.3 at 16° from [01−1], with a harmonic mean of 28.5."]}, "run_times": {"this_property": ["r²SCAN+rVV10 single point with band energies, 5 runs (8 atoms, 6×6×6 k-mesh): from 13 s (bands at 172 k-points) to 32 s (bands at 1,376 k-points) on 16 vCPUs, summing to 1.9 min.", "BoltzTraP2, band interpolation and Boltzmann transport, 3 runs (8 atoms): from 3 s (3 bands, 172 irreducible k-points) to 8 s (4 bands, 1,376 irreducible k-points) on 4 vCPUs (AMD EPYC), summing to 15 s.", "Together these used 31 vCPU-minutes."]}}